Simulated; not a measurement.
{"formula": "C9H9NO4", "space_group": "P-1", "property": "spin–orbit splittings at the band edges", "method": {"name": "r²SCAN with spin–orbit coupling", "program": "dft", "known_error": "In our tests on 11 semiconductors with no atom heavier than tellurium, r²SCAN's split-off energies were typically 5% under the measured ones (in Carrier and Wei, arXiv:cond-mat/0403409), while its gaps are usually too narrow, and its spin splittings have had only one test against measurement (Sakano et al., arXiv:1205.3005)."}, "notes": ["The bands, and so the gap, were made self-consistent with spin–orbit coupling, with no atom moved.", "The crystal has an inversion, which with time reversal keeps every level twofold, so no band's spins are split.", "Coordinates of k are in the reciprocal axes of the conventional cell.", "The remaining notes are on the crystal's structure and ground state.", "In a crystal of molecules, the gap in r²SCAN+rVV10 was typically 35 to 45% narrower than by G₀W₀ in our tests."], "values": {"r²SCAN_gap_without_the_coupling_eV": 2.65, "r²SCAN_gap_with_the_coupling_eV": 2.65, "valence_top_at": "zone-boundary point k = (0, 0, 0.5)", "conduction_bottom_at": "near k = (0.29, 0.29, 0.42)", "valence_spin_splitting_meV": 0, "valence_spin_splitting_coefficient_α_eV_Å": 0, "conduction_spin_splitting_meV": 0, "conduction_spin_splitting_coefficient_α_eV_Å": 0}, "structure": {"cell": {"a": 6.945, "b": 8.096, "c": 8.408, "alpha": 75.65, "beta": 76.07, "gamma": 67.55}, "sites": [["C", "2i", 0.1073, 0.3609, 0.248], ["C", "2i", 0.183, 0.179, 0.3562], ["C", "2i", 0.1929, 0.1709, 0.5216], ["C", "2i", 0.2277, 0.0288, 0.1146], ["C", "2i", 0.2457, 0.0193, 0.291], ["C", "2i", 0.2558, 0.0065, 0.6288], ["C", "2i", 0.2836, 0.4193, 0.1372], ["C", "2i", 0.3085, 0.8571, 0.4031], ["C", "2i", 0.3101, 0.8468, 0.5701], ["H", "2i", 0.0025, 0.3652, 0.1671], ["H", "2i", 0.0144, 0.4653, 0.3238], ["H", "2i", 0.064, 0.1024, 0.0953], ["H", "2i", 0.1502, 0.2966, 0.5666], ["H", "2i", 0.2663, 0.0021, 0.7563], ["H", "2i", 0.2768, 0.8957, 0.0812], ["H", "2i", 0.3235, 0.1033, 0.0277], ["H", "2i", 0.3466, 0.6175, 0.9864], ["H", "2i", 0.3624, 0.7154, 0.6483], ["O", "2i", 0.2195, 0.5873, 0.0573], ["O", "2i", 0.3054, 0.5681, 0.4266], ["O", "2i", 0.4688, 0.319, 0.1228], ["O", "2i", 0.4733, 0.3429, 0.7726], ["N", "2i", 0.3844, 0.6827, 0.3474]], "relaxed_in": "r²SCAN+rVV10", "starting_structure": "a measured one from the Crystallography Open Database"}, "ground_state": {"method": "r²SCAN+rVV10", "program": "dft", "energy_above_hull_meV_per_atom": 322, "magnetic_order": "none"}, "notes_on_the_results": {"notes": ["Without the coupling, neither edge is a threefold level that lies clear of the other bands, so no split-off energy is given.", "The remaining notes are on the crystal's structure and ground state.", "Its volume ends 8% smaller than in the measured structure from which it began. The calculation leaves out thermal and zero-point expansion."]}, "run_times": {"this_property": ["r²SCAN single point, 2 runs (46 atoms): 7 s (24 k-points) and 14 s (100 k-points) on 16 vCPUs (AMD EPYC).", "r²SCAN single point with band energies, 2 runs (46 atoms, 24 k-points): 9 s (bands at 22 k-points) and 45 s (bands at 117 k-points) on 16 vCPUs.", "r²SCAN+SOC single point with band energies (46 atoms, 24 k-points, with a search for the band edges over many further k-points): 18 s on 16 vCPUs (AMD EPYC).", "Together these used 25 vCPU-minutes."]}}